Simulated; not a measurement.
{"formula": "MgZn2Se3", "space_group": "Cc", "property": "point defect", "of": {"defect": "Al on Mg's site"}, "method": {"name": "HSE06 supercell at one k-point, with the atoms held where r²SCAN left them after a search in PBEsol, and corrected for its size", "program": "VASP 6.6.1, with our DFT code for the band gap and the permittivities, and pydefect 0.10.1 for the correction"}, "notes": ["Charges from +1 to −1 were calculated, in a supercell of 48 atoms whose images lie 10.8 Å apart. There, at one mean-value k-point, away from Γ, VASP relaxed ten defect structures with PBEsol, and then, with r²SCAN, the best at each charge that the defect held. A relaxation stops, often at its first step in the second functional, once it is predicted to gain under 4 meV more in the first or 8 meV in the second, and that gain is counted. One that runs out of steps may have up to 50 meV left. The size correction (after Kumagai and Oba) uses a static permittivity of 8.4 to 8.5 by axis.", "Only the nearest neighbours are listed, so longer bonds may be left out.", "The remaining notes are on the crystal's structure and ground state.", "The gap in r²SCAN is typically 20 to 30% too narrow, by our tests."], "caution": "Some of these results are doubtful; see the notes after them.", "values": {"host_band_gap_eV": 2.78, "stable_charges": [1, 0], "transition_levels": [{"charges": "+1/0", "above_valence_band_eV": 2.75, "below_conduction_band_eV": 0.03, "kind": "shallow donor"}]}, "structure": {"cell": {"a": 7.051, "b": 12.238, "c": 7.042, "beta": 109.34}, "sites": [["Mg", "4a", 0, 0.0856, 0], ["Zn", "4a", 0.0007, 0.2527, 0.5005], ["Zn", "4a", 0.0019, 0.4172, 0.0005], ["Se", "4a", 0.37, 0.411, 0.1162], ["Se", "4a", 0.3714, 0.2432, 0.629], ["Se", "4a", 0.3861, 0.0824, 0.1296]], "relaxed_in": "r²SCAN", "starting_structure": "a calculated one from the Alexandria database"}, "ground_state": {"method": "r²SCAN", "program": "our DFT code", "energy_above_hull_meV_per_atom": 13, "magnetic_order": "none"}, "notes_on_the_results": {"notes": ["VASP then ran HSE06 on two of the defect's structures and on the perfect cell, with the atoms held. Those are the states that were stable in r²SCAN or might become so, and the hybrid hasn't tested any other charge. The valence-band top is the perfect cell's highest level, moved by r²SCAN's step from its k-point to the true top, and the gap of 2.8 eV is HSE06's by our DFT code.", "As the Fermi level rises through the gap, the defect's charge goes from +1 to 0. (+1/0) is shallow: no deeper state of its electron was found, and a hydrogen-like model with a calculated band mass of 0.17 free-electron masses binds it by roughly 0.032 eV. No negative state was found to be stable in the gap.", "Counting from the valence-band top, the study from r²SCAN's energies, in the same gap, has (+1/0) shallow, about 0.032 eV from the conduction-band bottom by a hydrogen-like model.", "At a charge of +1, it has 4 Se at 2.41 to 2.44 Å, where Mg had 4 Se at 2.56 Å.", "In HSE06 some of the charge is in a band at a charge of 0, so that state is left out.", "These further numbers aren't settled. A state at a charge of 0 isn't counted, since some of the charge is in a band. If it is counted, then by HSE06's own states, at +1 and 0, (+1/0) lies 0.46 eV inside the conduction band. The energy of so spread an electron depends on the cell. At its one k-point, the perfect crystal's lowest empty level lies 0.90 eV above the conduction-band bottom, and the electron gains up to 0.11 eV by exchange with itself.", "A shallow level's depth isn't the hybrid's own, since the model takes its mass and permittivity from the study in r²SCAN. HSE06 often makes so wide a gap too narrow, by a few tenths of an eV or, in the widest, by over 2 eV, so levels may lie further from one edge or both than is given, and one just inside the true gap may be missed."], "on_the_method": {"known_error": "Twenty donors' levels were 0.13 eV from measured ones on average, but the eight deeper than 0.1 eV were 0.3 off and the worst 1.2."}}, "run_times": {"this_property": ["Our DFT code, r²SCAN single point (12 atoms, 36 k-points): 13 s on 4 vCPUs (AMD EPYC).", "Our DFT code, HSE06 single point (12 atoms, 36 k-points): 69 s on 16 vCPUs (AMD EPYC).", "Our DFT code, r²SCAN single point with band energies (12 atoms, 4×4×4 k-mesh, bands at 4 k-points): 18 s on 4 vCPUs (AMD EPYC).", "Our DFT code, r²SCAN DFPT Γ-point phonons, permittivity and Born charges with their ground state (12 atoms, 60 k-points, 5×5×5 k-mesh for the density and further k-points of its own for the field's response): 1.8 min on 16 vCPUs (AMD EPYC).", "pydefect, finite-size charge corrections, 10 runs: 2 to 4 s each on 4 vCPUs (AMD EPYC), summing to 29 s.", "Its runs, timed or not, include those on the perfect crystal, and the semilocal search for the defect's structures."]}}